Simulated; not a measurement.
{"title": "A matched pair for the selective deposition of Mo: Mo(CO)₆, with butanal as the inhibitor, on TiN(100) and on SiO₂", "precursor": "Mo(CO)₆ [hexacarbonylmolybdenum]", "inhibitor": "butanal", "co-reactant": "H₂ [hydrogen]", "series": ["Selective deposition: each precursor, after butanal, on two surfaces. The first is bare TiN(100), and the second is amorphous SiO₂ with 4.1 OH per nm²", "Selective deposition: Mo(CO)₆ [hexacarbonylmolybdenum], after each inhibitor, on two surfaces. The first is bare TiN(100), and the second is amorphous SiO₂ with 4.1 OH per nm²"], "method": "Plane-wave PAW DFT, on periodic slabs. Learned potentials quenched any glass and proposed the poses and paths, and r²SCAN+rVV10 refined the lowest, so it gives the structures, bond lengths and charges. The other functionals' energies are single points on those structures, with hybrids only where the slab has a gap. A lower pose or path may exist, and only a few sorts of first reaction were searched. On a layer those were up to three sorts at what is left of the surface, and one attack on the inhibitor.", "known_errors": "Such calculations failed our test of whether they predict a measured selectivity. A kinetic rule, which we fixed beforehand, turned their energies into a call of growth on one surface, on the other, or with no selectivity. It was right for 22 of 50 published cases (44%), where always saying “no selectivity” is right for 25. Of the 25 selective cases it got 6 and had 3 backwards, and it called 9 of the other 25 selective. Where all the functionals agreed it was right for 19 of 38. On 24 further cases it got 11, as does that same guess. This tests the slabs, the energies and that rule together, and says nothing of any one energy's accuracy. The simpler comparisons of rates that are given here weren't tested themselves, and neither they nor the methods' agreement should be read as a forecast of whether or where a film grows. Each surface is one small, ideal patch, which is taken to stay as it is. A rate is that of the most reactive site that was found, however scarce, so a face with few such sites can seem as reactive as one with many. Steps, grain boundaries, dirt, later reactions, the precursor's decomposition in the gas and the growth of nuclei are left out, so a ratio of first steps' rates isn't a film's selectivity. This method's transition states missed our check against measurements: r²SCAN+rVV10 put 18 of 19, mostly of small molecules on silicon and metals, lower against the gas than experiments do, and was off by 0.38 eV on average (76% of their mean size, or 3.7 decades in a rate at 250 °C), and rev-vdW-DF2 by 0.30 eV (59%). A second check judged r²SCAN+rVV10's mean errors by pass marks that we fixed beforehand. Its measurements are mostly of small molecules, and its desorptions mostly of weakly bound ones, near 200 K. The 55 free-energy barriers to desorption from metals were 22% off, mostly too high, which passes, but is no better than guessing one value for all (rev-vdW-DF2 was 30% off, mostly too low, and misses). Without Au and Ag r²SCAN+rVV10's error is 32%, which would miss. The 31 on bare oxides and graphite were 18% off, which passes (rev-vdW-DF2 was 29% off, and misses). The 20 prefactors of desorption were 1.5 decades off, mostly too high, which only just passes, but is no better than guessing one value for all. The 16 free-energy barriers to a first reaction on metals were 26% off, mostly too low, which misses (rev-vdW-DF2 was 26% off, mostly too low, and misses). The 14 free-energy barriers to a layer's decomposition on metals were 51% off, mostly too high, which misses, and is no better than guessing one value for all (rev-vdW-DF2 was 50% off, and misses). The worst was four times too high, in a perfect layer that left its fragments no free site, and 3 more layers gave no value. The 10 chances that a precursor reacts at a collision were 4.2 decades off, too high in 8, which misses, and is no better than guessing one value for all (rev-vdW-DF2 was 4.0 decades off, too high in 8, and misses). About half of those references are our estimates from the dose that saturates a face, whereas the calculation is for its best site. The 12 chances that H₂ or CH₄ reacts at a collision with a metal were 1.6 decades off, too high in 12, which passes (rev-vdW-DF2 was 1.0 decades off, too high in 10, and passes). The 43 full layers' densities were 27% off, which misses. On metals the outcome was right for 42 of 43 molecules that react on heating, and 18 of 27 that leave whole, which misses. Another 5 of its slowest cases hadn't ended. No rate was checked for a precursor of Mo, Ru or Hf, on a native oxide, or for any precursor on a layer. The SiO₂ slab isn't in its lowest form. The values here count from the slab as it was prepared, unless they say otherwise.", "definitions": "Energies are electronic ones, in eV, with no zero-point term. A binding energy, a top and a reaction energy count from the surface and the molecule apart, and are negative where they lie lower. A reaction's top is its highest saddle, or what stands in for one, and its products may lie higher still. Its barrier is that top above the whole molecule's bound state, as it's given. No barrier was searched between that state and the gas or a path's start, so the desorption barrier is taken as the binding's size. A reaction's values are those of the site where its path was followed, and its product may lie lower at another. A table of the fastest reaction's rates takes each method's own fastest at each temperature. But on a layer each reaction's way in from the gas was followed too, and gives the top where it's the harder step. A layer's loss counts from the intact layer, with any co-reactant apart. It's that of one of the better-held molecules, so a weaker one may go sooner, and the last ones later. A method that has no value for it is given r²SCAN+rVV10's in the fates. Those and the uptakes are a freshly dosed layer's, before any co-reactant. A star marks what is bound to the surface, and ·H a molecule or ligand that has taken up a hydrogen.", "rates": {"about": "Rates are by transition-state theory, from each named method's energies on r²SCAN+rVV10's structures, with a value for each temperature. The spread is the range of the methods' logarithms. rev-vdW-DF2 and optB88-vdW are close kin, so their agreement shows little. Gases are ideal, with their translation, rigid rotation, symmetry number and spin. Calculated vibrations are r²SCAN+rVV10's harmonic ones, of the whole molecule and of the surface's light atoms that it engages. A small imaginary one counts as real, and any under 50 cm⁻¹ is raised to that. Estimated vibrations come from a rule of ours, which turns a gas's rigid motions into soft vibrations and is fitted to calculated ones, so their prefactors are only typical ones. On 919 calculated states, most of them outside that fit, it misses the free energy's thermal part by 12% on average (about 13-fold in a rate at 280 °C), and by far more with bulky ligands, so it's shifted to match a like calculated state where there is one. For a bulky precursor that is bonded or reacting on an insulator's layer, that shift instead comes from fits of ours to how tightly its structure is held, made on about 4,000 calculated states. With each face left out in turn, they miss those states' thermal part by 5% on average (about threefold in a rate at 250 °C). They're less sure in the most crowded states, and at a top that is no saddle. On a conductor's layer the same fits are used, and are less sure, since they were made on insulators. They're corrected there by half of their mean miss on the clean face, for that precursor or else for others. Every site is taken to cover 0.2 nm², to match the calculated one, to ignore its neighbours and to trap each molecule that strikes it while it's empty. Desorption follows from that by detailed balance. “At once” marks a constant over kT/h, about 10¹³ s⁻¹, where this theory fails and no spread is given. A reaction's rate is how fast an unreacted site is converted for good, if that were its only reaction. A product can fall back until its by-product leaves, or until a further step uses it up, which is assumed to take a second. Only the time that a site spends unreacted is counted, so a rate can exceed that step's. A layer's group that leaves as a molecule counts as lost only once it's in the gas. An H atom that splits off an arriving molecule on a metal is assumed not to return. The rate includes the wait for a molecule, so it can't exceed the collisions, and methods that all reach that limit may still differ on the barrier. Tunnelling, other conformers and a weakly bound molecule's free gliding are left out, so the spread isn't the whole error. These are single steps on an ideal face, and not rates of growth.", "celsius": [150, 250, 350], "pressures_Pa": {"precursor": 10, "inhibitor": 100, "co-reactant": 100}}, "surfaces": {"TiN(100)": {"is": "bare TiN(100)", "work_function_eV": {"r²SCAN+rVV10": 2.79}}, "SiO₂": {"is": "amorphous SiO₂ with 4.1 OH per nm²", "note": "This is one patch of 1.5 nm² of one glass, whose sites differ from each other and from other patches'. It has strained small rings, and hollows about 5 Å deep.", "slab's_band_edges_from_the_vacuum_eV": {"r²SCAN+rVV10": {"highest_filled": -8.15, "lowest_empty": -1.93}, "HSE06-D3(BJ)": {"highest_filled": -9.09, "lowest_empty": -1.75}}}}, "precursor_on_the_clean_surfaces": {"TiN(100)": {"cell": "1.16 nm², 104 atoms before the gas, 3×3 k-points and 540 eV", "whole_molecule": {"held_by": "2 bonds between its C and the face's Ti and 4 bonds between its O and the face's Ti", "shortest_distances_Å": {"its C to the face's Ti": 2.12, "its O to the face's Ti": 2.11}, "its_most_stretched_bond": "Mo–C, by 9%", "bader_charge_of_the_bound_molecule_e": -1.31, "binding_energy_eV": {"r²SCAN+rVV10": -1.66, "rev-vdW-DF2": -1.1, "optB88-vdW": -1.33, "spread": "0.56 eV (34%)"}, "vibrations": "calculated", "desorption": {"log10_prefactor_per_second_at_250_C": 19.5, "log10_rate_constant_per_second": {"r²SCAN+rVV10": [0.3, 4.0, 6.5], "rev-vdW-DF2": [7.0, 9.4, 11.0], "optB88-vdW": [4.2, 7.2, 9.1], "spread": [6.7, 5.4, 4.5]}}}, "fastest_reaction_by_r²SCAN+rVV10_at_250_C": {"equation": "Mo(CO)₆ → Mo(CO)₅* + CO* (one of its paths)", "doubts": ["Some of these results are doubtful; see the notes after them."], "sort": "scission of its Mo–CO bond", "lengths_at_its_top_Å": {"Mo–C, parting": 2.5}, "bader_charge_of_the_gas's_atoms_at_its_end_e": -1.59, "barrier_eV": {"r²SCAN+rVV10": 0.57, "rev-vdW-DF2": 0.53, "optB88-vdW": 0.51, "spread": "0.06 eV (11%)"}, "top_eV": {"r²SCAN+rVV10": -1.09, "rev-vdW-DF2": -0.57, "optB88-vdW": -0.82, "spread": "0.52 eV (48%)"}, "reaction_energy_eV": {"r²SCAN+rVV10": -2.49, "rev-vdW-DF2": -1.81, "optB88-vdW": -2.11, "spread": "0.68 eV (27%)"}, "vibrations": "calculated", "log10_prefactor_per_second_at_250_C": 13.7, "notes_on_the_results": {"doubts": ["Its saddle is DFT's version of a proposed path's top, and wasn't joined to the reactants and the product, so a higher one may lie on the way.", "Its reaction energy is that of a lower form of the product, to which no way was calculated."]}}, "log10_rate_of_the_fastest_reaction_per_site_per_second": {"r²SCAN+rVV10": [4.2, 4.2, 3.8], "rev-vdW-DF2": [4.1, 1.4, -1.3], "optB88-vdW": [4.2, 3.9, 1.1], "spread": [0.1, 2.8, 5.1]}, "other_reactions": [{"equation": "Mo(CO)₆ → MoC₆O₆*, with new covalent bonds", "no_result": "DFT followed it, but its top, its product or its rate was unsound, so its values are left out. As calculated it wasn't clearly faster than those that are given, though it might be."}, {"equation": "Mo(CO)₆ → Mo(CO)₅* + CO* (one of its paths)", "doubts": ["Some of these results are doubtful; see the notes after them."], "r²SCAN+rVV10": {"top_eV": -0.45, "reaction_energy_eV": -2.49}, "notes_on_the_results": {"doubts": ["Its saddle is very loose, or another motion's.", "Its reaction energy is that of a lower form of the product, to which no way was calculated."]}}]}, "SiO₂": {"cell": "1.45 nm², 101 atoms before the gas, 1×1 k-points and 540 eV", "whole_molecule": {"held_by": "2 hydrogen bonds between its O and the face's H", "shortest_distances_Å": {"its O to the face's H": 1.9}, "bader_charge_of_the_bound_molecule_e": 0.0, "binding_energy_eV": {"r²SCAN+rVV10": -0.76, "rev-vdW-DF2": -0.64, "optB88-vdW": -0.95, "HSE06-D3(BJ)": -0.89, "ωB97M-V": -0.78, "spread": "0.31 eV (41%)"}, "vibrations": "calculated", "desorption": {"log10_prefactor_per_second_at_250_C": 17.6, "log10_rate_constant_per_second": {"r²SCAN+rVV10": [9.9, 11.4, 12.3], "rev-vdW-DF2": [11.3, 12.5, "at once"], "optB88-vdW": [7.5, 9.5, 10.8], "HSE06-D3(BJ)": [8.3, 10.1, 11.3], "ωB97M-V": [9.6, 11.1, 12.2], "spread": [3.8, 3.0, null]}}}, "fastest_reaction_by_r²SCAN+rVV10_at_250_C": {"equation": "Mo(CO)₆ → Mo(CO)₅* + CO", "sort": "loss of its CO to the gas", "lengths_at_its_top_Å": {"Mo–C, parting": 3.02, "Mo–O, forming": 2.88}, "barrier_eV": {"r²SCAN+rVV10": 1.13, "rev-vdW-DF2": 1.16, "optB88-vdW": 1.09, "HSE06-D3(BJ)": 1.14, "ωB97M-V": 0.99, "spread": "0.17 eV (15%)"}, "top_eV": {"r²SCAN+rVV10": 0.37, "rev-vdW-DF2": 0.52, "optB88-vdW": 0.14, "HSE06-D3(BJ)": 0.25, "ωB97M-V": 0.22, "spread": "0.38 eV (103%)"}, "reaction_energy_with_the_by_product_in_the_gas_eV": {"r²SCAN+rVV10": 0.25, "rev-vdW-DF2": 0.41, "optB88-vdW": 0.06, "HSE06-D3(BJ)": 0.16, "ωB97M-V": 0.05, "spread": "0.36 eV (144%)"}, "desorption_barrier_of_the_by_product_eV": {"r²SCAN+rVV10": 0.11, "rev-vdW-DF2": 0.09, "optB88-vdW": 0.14, "HSE06-D3(BJ)": 0.12, "ωB97M-V": 0.11, "spread": "0.05 eV (45%)"}, "vibrations": "calculated", "log10_prefactor_per_second_at_250_C": 13.3}, "log10_rate_of_the_fastest_reaction_per_site_per_second": {"r²SCAN+rVV10": [-5.7, -4.7, -4.0], "rev-vdW-DF2": [-7.4, -6.1, -5.2], "optB88-vdW": [-2.9, -2.5, -2.1], "HSE06-D3(BJ)": [-4.2, -3.5, -3.0], "ωB97M-V": [-3.8, -3.2, -2.7], "spread": [4.5, 3.6, 3.1]}}}, "inhibitor_on_the_clean_surfaces": {"TiN(100)": {"cell": "1.16 nm², 104 atoms before the gas, 3×3 k-points and 540 eV", "whole_molecule": {"held_by": "1 bond between its O and the face's Ti and 1 bond between its C and the face's Ti", "shortest_distances_Å": {"its O to the face's Ti": 1.83, "its C to the face's Ti": 2.26}, "its_most_stretched_bond": "C–O, by 19%", "bader_charge_of_the_bound_molecule_e": -1.01, "binding_energy_eV": {"r²SCAN+rVV10": -1.59, "rev-vdW-DF2": -1.19, "optB88-vdW": -1.39, "spread": "0.40 eV (25%)"}, "vibrations": "calculated", "desorption": {"log10_prefactor_per_second_at_250_C": 18.6, "log10_rate_constant_per_second": {"r²SCAN+rVV10": [0.4, 3.9, 6.2], "rev-vdW-DF2": [5.1, 7.7, 9.4], "optB88-vdW": [2.8, 5.8, 7.9], "spread": [4.7, 3.8, 3.2]}}}, "fastest_reaction_by_r²SCAN+rVV10_at_250_C": {"equation": "butanal → C₄H₇O* + H*, by C–H scission, on the face's metal atoms", "doubts": ["Some of these results are doubtful; see the notes after them."], "sort": "scission of one of its C–H bonds on the face's metal atoms", "lengths_at_its_top_Å": {"C–H, parting": 1.64}, "bader_charge_of_the_gas's_atoms_at_its_end_e": -1.18, "barrier_eV": {"r²SCAN+rVV10": 1.14, "rev-vdW-DF2": 1.04, "optB88-vdW": 1.06, "spread": "0.10 eV (9%)"}, "top_eV": {"r²SCAN+rVV10": -0.45, "rev-vdW-DF2": -0.15, "optB88-vdW": -0.33, "spread": "0.30 eV (67%)"}, "vibrations": "calculated", "log10_prefactor_per_second_at_250_C": 13.5, "notes_on_the_results": {"doubts": ["By r²SCAN+rVV10 at 250 °C its H could return within a second, so its rate holds only if that H is carried off."]}}, "other_reactions": [{"equation": "butanal → C₄H₈O*, with new covalent bonds", "notes_on_the_results": {"doubts": ["At 250 °C its product mostly falls back."]}}, {"equation": "butanal → C₄H₇O* + H*, by C–H scission, with the H going to the face's N", "r²SCAN+rVV10": {"top_eV": -0.3}, "notes_on_the_results": {"doubts": ["At 250 °C its product mostly falls back."]}}]}, "SiO₂": {"cell": "1.45 nm², 101 atoms before the gas, 1×1 k-points and 540 eV", "whole_molecule": {"held_by": "2 hydrogen bonds between its O and the face's H", "shortest_distances_Å": {"its O to the face's H": 1.8}, "bader_charge_of_the_bound_molecule_e": 0.05, "binding_energy_eV": {"r²SCAN+rVV10": -1.19, "rev-vdW-DF2": -1.14, "optB88-vdW": -1.36, "HSE06-D3(BJ)": -1.23, "ωB97M-V": -1.19, "spread": "0.22 eV (18%)"}, "vibrations": "calculated", "desorption": {"log10_prefactor_per_second_at_250_C": 18.0, "log10_rate_constant_per_second": {"r²SCAN+rVV10": [5.1, 7.6, 9.2], "rev-vdW-DF2": [5.7, 8.1, 9.6], "optB88-vdW": [3.0, 5.9, 7.8], "HSE06-D3(BJ)": [4.6, 7.2, 8.9], "ωB97M-V": [5.1, 7.6, 9.2], "spread": [2.7, 2.2, 1.8]}}}, "fastest_reaction_by_r²SCAN+rVV10_at_250_C": {"equation": "O–H* + butanal → O–(butanal·H)*", "doubts": ["Some of these results are doubtful; see the notes after them."], "sort": "addition of the face's O–H across its C=O bond", "lengths_at_its_top_Å": {"O–H, parting": 1.63, "H–O, forming": 1.02, "C–O, forming": 2.07}, "bader_charge_of_the_gas's_atoms_at_its_end_e": -0.03, "barrier_eV": {"r²SCAN+rVV10": 1.19, "rev-vdW-DF2": 1.15, "optB88-vdW": 1.25, "HSE06-D3(BJ)": 1.35, "ωB97M-V": 1.41, "spread": "0.26 eV (22%)"}, "top_eV": {"r²SCAN+rVV10": 0.0, "rev-vdW-DF2": 0.01, "optB88-vdW": -0.12, "HSE06-D3(BJ)": 0.12, "ωB97M-V": 0.22, "spread": "0.34 eV"}, "vibrations": "calculated", "log10_prefactor_per_second_at_250_C": 12.4, "notes_on_the_results": {"doubts": ["By r²SCAN+rVV10 at 250 °C its product mostly falls back, so its rate rests on the assumed further step, and would be higher if that is quicker."]}}, "other_reactions": [{"equation": "butanal → C₄H₈O*, with new covalent bonds"}]}}, "inhibitor_layers": {"TiN(100)": {"form": "a layer of C₄H₇O from butanal, held by O–Ti bonds (butanal → C₄H₇O* + ½ H₂)", "molecules_in_the_cell": 10, "molecules_per_nm2": 5.6, "height_Å": 6.5, "bonds_to_the_face": {"O–Ti": {"for_each_molecule": 1.0, "mean_Å": 1.87}, "C–Ti": {"for_each_molecule": 0.2, "mean_Å": 2.59}}, "share_of_the_face_hidden_from_above": 0.99, "widest_opening_from_above_Å": 0.6, "widest_opening_with_one_missing_Å": 0.5, "energy_of_adding_the_first_eV": {"r²SCAN+rVV10": -1.5, "rev-vdW-DF2": -1.24, "optB88-vdW": -1.39, "spread": "0.26 eV (17%)"}, "loss_by_H₂": {"equation": "C₄H₇O* + H₂ → butanal + H*", "doubts": ["Some of these results are doubtful; see the notes after them."], "top_eV": {"r²SCAN+rVV10": 0.73, "rev-vdW-DF2": 0.76, "optB88-vdW": 0.76, "spread": "0.03 eV (4%)"}, "note": "In r²SCAN+rVV10 its top is crossed far faster than this, and the rate is set by the escape of what leaves.", "reaction_energy_with_the_by_product_adsorbed_eV": {"r²SCAN+rVV10": 0.52, "rev-vdW-DF2": 0.58, "optB88-vdW": 0.53, "spread": "0.06 eV (12%)"}, "reaction_energy_with_the_by_product_in_the_gas_eV": {"r²SCAN+rVV10": 1.76, "rev-vdW-DF2": 1.54, "optB88-vdW": 1.75, "spread": "0.22 eV (12%)"}, "vibrations": "calculated", "log10_rate_per_molecule_per_second": {"r²SCAN+rVV10": [-11.5, -7.4, -4.7], "rev-vdW-DF2": [-8.9, -5.3, -3.1], "optB88-vdW": [-11.4, -7.3, -4.7], "spread": [2.6, 2.1, 1.6]}, "notes_on_the_results": {"doubts": ["The layer is crowded, in that its weakest molecule gains 0.4 eV less than a lone one in r²SCAN+rVV10. Any one molecule's loss can relieve that, so a fast loss may only thin the layer."]}}}, "SiO₂": {"no_layer": "No layer was built, since by r²SCAN+rVV10 the whole molecule leaves within a second even at 100 °C, and no reaction that was found would leave a lasting product within an hour at 1 kPa and up to 400 °C."}}, "precursor_on_a_full_layer": {"TiN(100)": {"cell": "1.78 nm², with 280 atoms in the slab and its layer, 2×2 k-points and a cutoff of 540 eV", "not_searched": ["The clean face's reaction Mo(CO)₆ → MoC₆O₆*, with new covalent bonds wasn't searched here."], "whole_molecule": {"held_by": "no bond or hydrogen bond, going by distances", "shortest_distances_Å": {"its C to an inhibitor's H": 2.62}, "height_of_its_Mo_above_the_undisturbed_layer's_highest_heavy_atom_Å": 1.3, "bader_charge_of_the_bound_molecule_e": -0.03, "binding_energy_eV": {"r²SCAN+rVV10": -0.56, "rev-vdW-DF2": -0.44, "optB88-vdW": -0.74, "spread": "0.30 eV (54%)"}, "vibrations": "estimated", "desorption": {"log10_prefactor_per_second_at_250_C": 16.4, "log10_rate_constant_per_second": {"r²SCAN+rVV10": [11.1, 12.2, 12.8], "rev-vdW-DF2": [12.5, "at once", "at once"], "optB88-vdW": [8.9, 10.4, 11.3], "spread": [3.6, null, null]}}}, "log10_rate_of_the_fastest_reaction_per_site_per_second": {"r²SCAN+rVV10": [-27.4, -22.6, -19.4], "rev-vdW-DF2": [-26.5, -22.7], "optB88-vdW": [-26.7, -22.1, -18.9]}}}, "comparison": {"about": "These are calculated steps on ideal slabs, and no forecast of whether or where a film grows, even where the methods agree. A rule that we built on such steps called 22 of 50 published cases of selective deposition rightly (44%), where always saying “no selectivity” gets 25. What follows comes from the same states as the rates above. The precursor's uptake is how often an empty site gains it for at least a second. Where the bound molecule stays that long, every collision is assumed to count, less any that a calculated saddle before that state turns back. Otherwise it's the collisions times the chance of its likeliest reaction that leaves its central atom there. It has a range where a product can fall back or carry that atom off, or where the whole molecule, if it ignored its neighbours, would fill most sites but leaves within a second, as the further step that uses that state up takes a second or no time. Where r²SCAN+rVV10 has a by-product leave within that second, its calculated exit is the further step, and gives no range. By our own criterion the inhibitor stays where a lone molecule takes the layer's form within 100 s at 100 Pa, and then can't return to the gas within a second. A form that loses an H to a metal, or an acidic one to a bare metallic nitride's N or a metal's adsorbed O (whose hop to the metal is assumed), stays instead unless it's over 0.2 eV uphill in free energy, with that H adsorbed or gone as H₂ at 0.1 Pa, and always where we lack the H's energy. The layer is then taken to be complete, unless heat removes one of its molecules, or takes one over the top of a scission on a metal (other than a β hydrogen's), within a second, which may only thin it, and the precursor then has no rate. Nor has it where a form that wouldn't last crosses such a top, or loses one of two fragments other than H, sooner than it returns to the gas. Otherwise, where no form stays the surface is taken to be clean, though a few molecules may still break there, and where only another form does, whose layer wasn't calculated, the precursor has no rate. A layer is full by our own cut-off on what a further molecule gains, and a missing molecule's site is as it was before the inhibitor came. Further bonds, cross-links and reactions of a molecule's leftover ligands are left out, and only a few sorts of loss were searched. A form that has given off a by-product is assumed not to return, though on a hydroxylated oxide it might, by taking a neighbouring OH's proton.", "the_inhibitor's_fate": {"TiN(100)": {"note": "These leave out its decomposition, which has no calculated rate.", "r²SCAN+rVV10": ["stays unless it decomposes", "stays unless it decomposes", "stays unless it decomposes"], "rev-vdW-DF2": ["stays unless it decomposes", "stays unless it decomposes", "stays unless it decomposes"], "optB88-vdW": ["stays unless it decomposes", "stays unless it decomposes", "stays unless it decomposes"]}, "SiO₂": {"r²SCAN+rVV10": ["reacts too slowly to stay", "reacts too slowly to stay", "reacts too slowly to stay"], "rev-vdW-DF2": ["reacts too slowly to stay", "reacts too slowly to stay", "reacts too slowly to stay"], "optB88-vdW": ["reacts too slowly to stay", "reacts too slowly to stay", "reacts too slowly to stay"], "HSE06-D3(BJ)": ["reacts too slowly to stay", "reacts too slowly to stay", "reacts too slowly to stay"], "ωB97M-V": ["reacts too slowly to stay", "reacts too slowly to stay", "reacts too slowly to stay"]}}, "log10_of_the_precursor's_uptake_on_TiN(100)_over_that_on_SiO₂": {"without the inhibitor": {"r²SCAN+rVV10": [9.9, 7.8], "rev-vdW-DF2": [11.5, "7.5 to 9.5", "3.9 to 7.8"], "optB88-vdW": [7.1, 6.4, "3.2 to 6.1"]}}, "at_250_C": {"the inhibitor": "By r²SCAN+rVV10, on TiN(100) the inhibitor stays unless it decomposes, and on SiO₂ it reacts too slowly to stay. On TiN(100) the layer's form lasts only if the H that it loses is carried off. On TiN(100) no rate is given for the layer's loss by heat.", "without the inhibitor": "By r²SCAN+rVV10, on TiN(100) the precursor is taken up by reacting (Mo(CO)₆ → Mo(CO)₅* + CO* (one of its paths)), at about 10^4 s⁻¹. On TiN(100) part of that reaction's way has no calculated top, so the rate may be too high. On SiO₂ the precursor is taken up by reacting (Mo(CO)₆ → Mo(CO)₅* + CO), at about 10^-5 s⁻¹. Its calculated uptake is at least tenfold faster on TiN(100) by all 3 methods."}}}